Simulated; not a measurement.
{"film": "amorphous In–Ga–Zn oxide (In:Ga:Zn = 1:1:4)", "defect": "an oxygen vacancy", "method": "Plane-wave PAW DFT in VASP 6.6.1, with the potentials In_d, Ga_d_GW, Zn, O and H, at 450 eV, in a periodic amorphous cell of about 72 metal atoms, made self-consistent at the one k-point (¼, ¼, ¼). Each run begins with a rough one in PBEsol, which in a charged cell gives a BRMIX warning, as it starts from neutral atoms. Every run is a single point at a structure that r²SCAN relaxed in our DFT code, in a cell that a learned potential had quenched. A defect's structure is a minimum from a search about one site. It needn't be the lowest there, nor its charge the stable one. The cell has one defect for about 100 O, and a uniform background cancels any charge. Its O are matched to the perfect film's by the least movement, which also names any vacant site, and a distance from the defect is from the nearest of that site and its H. r²SCAN and LAK are meta-GGAs, and HSE06 is a screened hybrid. A quadrupole coupling, as NMR sees it, is C_Q = eQV_zz/h, where V_zz is the largest principal value in size of the electric field gradient at the nucleus, with the atoms at rest and no spin. η is that tensor's asymmetry, from 0 to 1, and near 1 the sign of C_Q means little. Q is 2.85783 for ²H, −25.58 for ¹⁷O, 772 for ¹¹⁵In, 107 for ⁷¹Ga and 122 for ⁶⁷Zn, in mb (Pyykkö, Mol. Phys. 116, 1328, 2018), the last good to 8%. The cores are frozen, so their polarisation is left out. The atoms described are any H, any hydroxyl's O, the nearest metal to any H on metal and, where electrons are trapped, the nearby metal or pair of metals whose spheres gain most s electrons in r²SCAN. Beside an H, those must also match the metals that hold the electrons in our DFT code. If that leaves no O or no metal, the most changed one is added, which is that within 4 Å whose 1s level the defect moves most, up or down. In, Ga and Zn count as bonded to O within 2.65, 2.35 and 2.5 Å, and to H within 2.45, 2.2 and 2.25, and H to O within 1.3.", "film's_making": "The film is modelled by 6 cubic, periodic and stoichiometric cells of 156 atoms, with no surface and no hydrogen of their own. A learned potential cooled each from a melt, at 10 K/ps from 1,900 to 700 K, at no pressure. 2 more of this film's cells were dropped for beginning to crystallise. r²SCAN relaxed the cells to zero pressure, though a cube keeps a shear stress of about 1 GPa, and aged them: it put a vacancy (neutral, and +2) or a proton at each O, or a hydride beside each metal atom, relaxed, undid that and relaxed again, and kept any form that was over 0.04 eV lower with no O–O or metal–metal bond. A wider search can still find lower ones. A sputtered or ALD film isn't made so, and its structure may differ.", "known_errors": "Against PySCF's r²SCAN with all electrons in 11 small molecules, the gradients at In, Ga and Zn were on average 10 to 12% too small with the usual potentials, and 2 to 4% with semicore ones, which free the next s and p shells. With either they were about 4% too small at O, and 3% too large at H. In four cells of amorphous InGaZnO₄, semicore potentials raised In's by 10%, Ga's by 9% and Zn's by 4%. No value here is corrected for that. In five defects' cells with the usual potentials, a cutoff of 600 eV or four k-points moved an element's in r²SCAN by under 1% on average. No larger cell was tried, and no second code has repeated a film.", "lab_check": "Against seven measured couplings of Zn, Ga and O in crystalline oxides and hydroxides, r²SCAN's median miss was 20%, which misses our bar of 15%, LAK's 20% and HSE06's 18%. r²SCAN's were 20 to 26% too small at three Ga, 43% at the one Zn, and up to 17% too large at three O. With semicore potentials, which we tried afterwards, its median miss was 18%. We found none at In or H, or in a film.", "series": "Quadrupole couplings: oxygen vacancies in amorphous In–Ga–Zn oxide (In:Ga:Zn = 1:1:4)", "cell": {"name": "cell 1, site 83", "atoms_with_no_defect": "In12 Ga12 Zn48 O84", "side_Å": 12.49, "film's_density_g/cm³": 5.7}, "charge": "0", "metals_about_the_vacant_site_in_the_perfect_film": "Ga2Zn", "atoms_within_4_Å_of_the_defect_or_described_below,_by_their_numbers_in_this_cell,_xyz_in_Å": "the vacant site: 0.00 0.00 0.00; Ga 17: 0.95 0.52 -0.90; Ga 21: -0.33 0.61 1.49; Zn 40: -0.89 -1.37 -0.53; O 127: 0.17 1.70 -2.15; O 129: -2.66 -0.13 -0.87; O 131: 0.53 -2.59 0.98; O 83: 2.10 1.89 -0.24; O 78: 2.19 -0.53 -1.82; O 93: 0.78 -0.16 2.79; O 124: -2.10 0.24 2.01; O 110: -0.07 2.40 1.70; Ga 18: 1.66 -1.64 2.10; O 88: -0.32 -2.31 -2.17; O 153: 2.94 -0.76 1.06; Ga 23: -2.96 1.67 -0.72; O 98: -2.39 -2.61 0.09; Zn 32: 3.19 1.12 1.26; Zn 65: -3.36 -1.17 1.06; Zn 26: 1.56 -2.11 -2.75; Zn 71: 1.55 3.35 0.99; Zn 53: -0.88 1.16 -3.70", "nuclei": [{"nucleus": "¹⁷O of atom 131", "is": "the most changed O within 4 Å", "neighbours_(and_how_many_O_each_metal_has)": "Ga at 1.85 Å (4 O), Zn at 1.99 Å (4 O), Zn at 2.06 Å (4 O), Zn at 2.40 Å (4 O)", "from_the_defect_Å": 2.82, "in_the_perfect_film": "Ga at 1.82 Å (4 O), Zn at 1.96 Å (4 O), Zn at 1.98 Å (4 O)", "moved_from_there_Å": 0.27, "in_the_perfect_film_in_r²SCAN": {"C_Q_MHz": 4.71, "η": 0.92}, "C_Q_MHz": {"r²SCAN": -3.32, "LAK": -3.13, "HSE06": -3.48}, "η": {"r²SCAN": 0.87, "LAK": 0.88, "HSE06": 0.85}}, {"nucleus": "⁷¹Ga of atom 17", "is": "a metal with a share of the trapped electrons", "neighbours": "O at 1.86, 1.89 and 1.90 Å; nearest metal Zn at 2.66 Å", "from_the_defect_Å": 1.41, "in_the_perfect_film": "O at 1.82, 1.85, 1.85 and 1.86 Å; nearest metal Zn at 3.11 Å", "moved_from_there_Å": 0.46, "s_electrons_gained_in_r²SCAN": 0.07, "in_the_perfect_film_in_r²SCAN": {"C_Q_MHz": -12.0, "η": 0.33}, "C_Q_MHz": {"r²SCAN": 10.8, "LAK": 11.5, "HSE06": 11.4}, "η": {"r²SCAN": 0.38, "LAK": 0.49, "HSE06": 0.44}}, {"nucleus": "⁷¹Ga of atom 21", "is": "a metal with a share of the trapped electrons", "neighbours": "O at 1.81, 1.87 and 1.88 Å; nearest metal Ga at 2.71 Å", "from_the_defect_Å": 1.64, "in_the_perfect_film": "O at 1.81, 1.85, 1.86 and 1.88 Å; nearest metal Zn at 3.10 Å", "moved_from_there_Å": 0.22, "s_electrons_gained_in_r²SCAN": 0.05, "in_the_perfect_film_in_r²SCAN": {"C_Q_MHz": -8.0, "η": 0.82}, "C_Q_MHz": {"r²SCAN": -9.5, "LAK": -9.0, "HSE06": -9.9}, "η": {"r²SCAN": 0.97, "LAK": 0.84, "HSE06": 0.93}}], "other_atoms_within_4_Å": {"columns": "the atom (and its neighbours), its distance from the defect in Å, C_Q in MHz in the perfect film in r²SCAN, the same here in r²SCAN, LAK and HSE06, and η here in r²SCAN", "rows": ["Zn 40 (4 O) 1.72 27.0 13.3 14.1 14.2 0.20", "O 127 (InGaZn) 2.75 5.38 4.83 4.47 5.07 0.19", "O 129 (Ga2Zn2) 2.80 3.55 4.04 3.87 4.20 0.30", "O 83 (InGaZn2, was GaZn3) 2.83 -2.42 3.25 3.04 3.40 0.36", "O 78 (InGaZn) 2.89 -3.45 -3.25 -3.07 -3.41 0.90", "O 93 (Ga2Zn) 2.90 4.35 4.35 4.11 4.52 0.45", "O 124 (GaZn3) 2.92 -2.45 -2.58 -2.42 -2.70 0.35", "O 110 (GaZn2) 2.94 3.85 -3.80 -3.57 -4.01 0.98", "Ga 18 (4 O) 3.14 -9.2 7.5 7.6 7.9 0.59", "O 88 (Zn4) 3.19 -2.15 -2.29 -2.21 -2.35 0.32", "O 153 (InGaZn) 3.21 5.41 5.19 4.88 5.37 0.05", "Ga 23 (4 O) 3.47 32.8 33.0 32.9 34.1 0.15", "O 98 (Zn4) 3.54 -2.54 -2.85 -2.79 -2.86 0.87", "Zn 32 (4 O) 3.60 -17.9 -13.7 -13.8 -14.1 0.30", "Zn 65 (5 O) 3.71 13.5 14.1 14.5 14.4 0.10", "Zn 26 (4 O, was 5 O) 3.80 6.0 -8.2 -8.5 -8.6 0.63", "Zn 71 (5 O) 3.82 -30.4 29.1 29.6 29.7 0.88", "Zn 53 (4 O) 3.98 18.8 14.8 15.2 15.2 0.28"]}, "run_times": ["r²SCAN ground state, with core levels and field gradients, in VASP, 2 runs (155 to 156 atoms): 685 to 739 s each on 16 vCPUs (AMD EPYC).", "LAK ground state, with core levels and field gradients, in VASP (155 atoms): 503 s on 16 vCPUs (Intel Xeon).", "HSE06 ground state, with core levels and field gradients, in VASP (155 atoms): 2,868 s on 16 vCPUs (AMD EPYC)."]}